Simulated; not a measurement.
{"step": "N2H4* → 2 NH2*", "covered_by": "CH2CHCH2*, 3 in the cell, or 2.7 a nm²", "face": "Mo(321)", "about": "Part of a network of reactions for the thermal atomic layer deposition of Mo on itself. The slab was cut from the crystal at rev-vdW-DF2's lattice (a = 3.149 Å), and is 8.2 Å thick, with its lowest 45% of atoms held. It has narrow (110) terraces, between close-packed steps. In rev-vdW-DF2's tests of this slab with Cl, CO and an adatom, a finer k-mesh than the energies' moved an energy of adsorption by up to 0.02 eV (0.9%), a wider cell (where the site was the same) by 0.010 eV (0.5%), and more held layers by 0.007 eV (0.4%), where the percentages are of those energies' mean size.", "method": "Plane-wave PAW DFT in our DFT code. rev-vdW-DF2 made the structures and vibrations, from starts that learned potentials proposed, and r²SCAN+rVV10, optB88-vdW and RPBE are single points on those structures. optB88-vdW is close kin to rev-vdW-DF2, so their agreement shows little. RPBE has no dispersion, so it binds large fragments too weakly, to the slab and to each other. A star marks what is adsorbed. Energies are electronic, with no zero-point energy unless they say so. PET-MAD ran with D3 dispersion. The slab is Mo66, with its lowest 30 atoms held, in a cell of 1.11 nm² by 25 Å, with a dipole correction. Its k-mesh is 2×2 shifted for structures and 3×3 for energies, which are extrapolated from a Gaussian smearing of 0.2 eV. Each energy had a search for lower electronic states. rev-vdW-DF2's also tested for a magnet, and the other methods have spin only where it found one. In a bond or a structure the slab's atoms are marked (s) and the layer's (l), and z is from the slab's highest atom under the layer alone. Atoms count as bonded within 1.22 times the sum of their covalent radii plus 0.1 Å, and hollows of different stacking aren't told apart. Wavenumbers are with the slab held still, so by the reduced mass the stretch of a bond to one of its atoms is too low, by up to about half where that atom is much the lighter. The layer is held still too, so the stretch of a heavy atom's bond to one of its light atoms can be several times too low. The layer's copies are spectators, and whatever the equation names is added to them. Every structure has that same count, which stay whole on the slab but are arranged anew, and its energy is taken against the layer alone, as its own search arranged it, which needn't be the lowest way. What is added can squeeze the spectators into the rest of a small cell, which can cost more than on a wide face at this coverage. Only a metal atom that is added, bare or in a complex, may bond to spectators, and not if one of its ligands is their like. Any other bond to one counts as another species, and so as another step. Whether such a layer would form, or last at a process's temperature, isn't tested here. Each reactant and product is at its lowest found, in a cell of its own with the whole layer.", "the_layer_alone_in_rev-vdW-DF2": {"copies_by_their_bonds": {"C to 1 Mo; C to 2 Mo; C to 3 Mo; H to 1 Mo (×2)": 3}}, "search": "The learned potential PET-MAD began 18 scans and 40 guesses with the bonds half made, tried tops in 64 further arrangements of the spectators, and refined the lowest. DFT tried 3 of its lowest paths, and a lower one may exist. Moves between sites, of the spectators too, are taken to be faster than the step.", "known_errors": ["Against 15 barriers of small molecules on Ru, Rh, Ir and NiAl, derived from measurements (three are those of functionals that match molecular beams, one of them RPBE), the mean absolute error was 0.41 eV (46% of the mean size) in rev-vdW-DF2, 0.50 (55%) in r²SCAN+rVV10, 0.35 (39%) in optB88-vdW and 0.16 (18%) in RPBE. On average rev-vdW-DF2 put the 7 from the gas 0.56 eV (77%) too low, the 5 splittings on the surface 0.29 eV (31%) too low and the 3 recombinations 0.28 eV (22%) too high. In rev-vdW-DF2, 29 differences between them of over 0.2 eV (0.87 on average) were 58% off, and 86% had the right sign. So rev-vdW-DF2 missed our pass mark (0.2 eV and 25%, with differences under 50% off and 85% right in sign). RPBE met it. Trends between faces are barely tested. No measured case had a halogen, a precursor or a large ligand, or was on Mo or a silicide.", "That check is of clean faces. Among spectators only two values were checked, water's binding among O on Ru and CO's barrier to burning among O on Rh (with 0.44 of a layer, against the measured 0.5), and the mean absolute error was 0.18 eV (20% of the mean size) in rev-vdW-DF2, 0.33 (37%) in r²SCAN+rVV10, 0.18 (21%) in optB88-vdW and 0.27 (30%) in RPBE. These are too few for a pass.", "A lower arrangement may exist. A fragment that is no step's reactant has seldom had such a start.", "Of 161 random states and tops on covered faces, a search twice as long from another seed found one lower by over 0.1 eV for 29 (18%), by 1.12 eV at most, and only a higher one for 25. It found one for 1 of the 2 that had none.", "In 14 random cases with no spin in the narrower cells, VASP's r²SCAN+rVV10 gave the saddles' heights over their two ends within 0.008 eV of this program's on average (1.0% of their mean size), and 0.04 eV at worst."], "outcome": "The top is a saddle that was converged on DFT's forces, with a negative curvature along its mode. DFT relaxations from its two sides gave the structures before and after it. Those could stop at 0.05 eV/Å, so either may be a shelf and no true minimum.", "top_above_the_reactants_eV": {"covered": {"rev-vdW-DF2": 0.11, "r²SCAN+rVV10": 0.15, "optB88-vdW": 0.08, "RPBE": 0.1, "range": "0.07 eV, 64% of their mean size (0.07 eV without RPBE)"}, "clean": {"rev-vdW-DF2": 0.15, "r²SCAN+rVV10": 0.21, "optB88-vdW": 0.12, "RPBE": 0.12}}, "top_above_the_free_molecule_eV": {"covered": {"rev-vdW-DF2": -1.26, "r²SCAN+rVV10": -1.29, "optB88-vdW": -1.23, "RPBE": -0.12, "range": "1.17 eV, 120% of their mean size (0.06 eV without RPBE)", "signs": "agree"}, "clean": {"rev-vdW-DF2": -1.72, "r²SCAN+rVV10": -1.85, "optB88-vdW": -1.73, "RPBE": -1.02}}, "top_above_the_products_eV": {"covered": {"rev-vdW-DF2": 3.42, "r²SCAN+rVV10": 3.67, "optB88-vdW": 3.38, "RPBE": 3.07, "range": "0.60 eV, 18% of their mean size (0.29 eV without RPBE)"}, "clean": {"rev-vdW-DF2": 3.62, "r²SCAN+rVV10": 3.94, "optB88-vdW": 3.64, "RPBE": 3.62}}, "reaction_energy_eV": {"covered": {"rev-vdW-DF2": -3.31, "r²SCAN+rVV10": -3.52, "optB88-vdW": -3.3, "RPBE": -2.97, "range": "0.55 eV, 17% of their mean size (0.22 eV without RPBE)", "signs": "agree"}, "clean": {"rev-vdW-DF2": -3.47, "r²SCAN+rVV10": -3.73, "optB88-vdW": -3.52, "RPBE": -3.5}}, "rise_of_the_top_from_the_clean_face_eV": {"rev-vdW-DF2": 0.47, "r²SCAN+rVV10": 0.55, "optB88-vdW": 0.5, "RPBE": 0.9, "range": "0.43 eV, 71% of their mean size (0.08 eV without RPBE)", "signs": "agree"}, "rates": {"about": "By transition-state theory, at kT/h over the highest in free energy of the top and the two sides, with no tunnelling, diffusion or count of equivalent paths. Where two fragments meet, a constant is per site, and is to be multiplied by both coverages. The adsorbate's atoms vibrate harmonically on a rigid slab, with imaginary modes and those under 50 cm⁻¹ raised to that, which understates the entropy of what is loosely bound. They leave out the layer's own vibrations and the entropy of its arrangements.", "°C": [200, 300, 400], "forward": {"rev-vdW-DF2_zero_point_change_to_the_top_eV": -0.08, "rev-vdW-DF2_prefactor_over_the_top_at_300_°C_per_s": "1.7e+13", "log10_rate_constant_per_s": {"rev-vdW-DF2": [12.8, 13.0, 13.1], "r²SCAN+rVV10": [12.4, 12.6, 12.8], "optB88-vdW": [13.0, 13.1, 13.1], "RPBE": [13.0, 13.1, 13.1], "range": [0.6, 0.5, 0.3], "range_without_RPBE": [0.6, 0.5, 0.3]}}, "backward": {"rev-vdW-DF2_zero_point_change_to_the_top_eV": 0.01, "rev-vdW-DF2_prefactor_over_the_top_at_300_°C_per_s": "2.7e+13", "log10_rate_constant_per_s": {"rev-vdW-DF2": [-23.1, -16.7, -12.2], "r²SCAN+rVV10": [-25.8, -19.0, -14.1], "optB88-vdW": [-22.9, -16.6, -12.1], "RPBE": [-19.4, -13.7, -9.7], "range": [6.4, 5.3, 4.4], "range_without_RPBE": [2.9, 2.4, 2.0]}}, "from_the_gas": {"about": "Of an ideal gas that is trapped at every collision, and then either leaves or takes this step, on 15 sites a nm². It assumes a free way to where the path begins, which may be a ready hole in the layer, so the real chance may be orders of magnitude lower.", "collisions_per_site_and_s_at_10_Pa": [14000.0, 13000.0, 12000.0], "log10_chance_per_collision_if_the_way_in_is_free": {"rev-vdW-DF2": [0.0, 0.0, 0.0], "r²SCAN+rVV10": [0.0, 0.0, 0.0], "optB88-vdW": [0.0, 0.0, 0.0], "RPBE": [-2.2, -2.4, -2.5], "range": [2.2, 2.4, 2.5], "range_without_RPBE": [0.0, 0.0, 0.0]}}}, "in_rev-vdW-DF2": {"apart": {"N2H4*": "N to 1 Mo (×2)", "NH2*": "N to 2 Mo"}, "along_the_path": {"before": {"eV_against_the_top_on_the_structures_mesh": -0.11, "parting_N1–N4_Å": 1.47, "bonded": "N to 1 Mo (×2)"}, "top": {"eV_against_the_top_on_the_structures_mesh": 0.0, "parting_N1–N4_Å": 1.66, "bonded": "N to 1 Mo (×2)"}, "after": {"eV_against_the_top_on_the_structures_mesh": -3.28, "parting_N1–N4_Å": 2.92, "bonded": "N to 2 Mo (×2)"}}, "at_the_top": {"bonds_to_the_slab_Å": {"N1–Mo(s)": [2.2], "N4–Mo(s)": [2.19]}, "own_bonds_Å": {"N1–H2": 1.03, "N1–H3": 1.03, "N1–N4": 1.66, "N4–H5": 1.03, "N4–H6": 1.03}, "bader_charge_e": -0.14, "bader_charges_e": {"N1": -0.81, "H2": 0.36, "H3": 0.38, "N4": -0.81, "H5": 0.36, "H6": 0.38}, "work_function_eV": {"the_layer_alone": 3.6, "with_it": 2.89}, "wavenumbers_cm-1": "521i 77 99 149 362 380 414 454 921 959 985 1069 1441 1475 3237 3296 3349 3401", "to_the_nearest_spectators_Å": ["H6–H(l) 2.44", "H3–H(l) 2.48", "H5–H(l) 2.57"], "structure_Å": "N1 0.00 0.00 1.93; H2 -0.03 -0.54 2.80; H3 0.85 0.59 1.94; N4 -1.27 1.08 1.98; H5 -1.84 0.78 2.78; H6 -0.86 2.00 2.20; Mo(s) 0.01 -1.02 -0.02; Mo(s) -2.03 0.84 -0.05; H(l) 0.25 3.97 1.29; H(l) 3.01 1.54 1.18; H(l) -2.54 -1.59 2.06"}}, "doubts": ["The barrier to getting through the layer from the gas has no estimate here, and may be what limits this step."], "run_times": ["a search for a fragment's layers with the learned potential PET-MAD (162 atoms): 6,556 s on 16 vCPUs (AMD EPYC).", "anneals by molecular dynamics, and relaxations with a learned potential, and not DFT (90 atoms): 117 s on one shared H100.", "relaxations with a learned potential, and not DFT (90 atoms): 1 s on one shared H100.", "rev-vdW-DF2 relaxation of a slab in our DFT code, 4 runs (90 atoms): 252 to 466 s each on 16 vCPUs (Intel Xeon).", "rev-vdW-DF2 single point on a slab in our DFT code, with a search for lower electronic states, 4 runs (90 to 96 atoms): 73 to 850 s each on 16 vCPUs (AMD EPYC, Intel Xeon).", "a search for a fragment's poses with the learned potential PET-MAD (72 atoms): 180 s on 16 vCPUs (AMD EPYC).", "a search for a step's saddles with the learned potential PET-MAD, 2 runs (72 to 96 atoms): 1,104 to 1,522 s each on 16 vCPUs (AMD EPYC, Intel Xeon).", "a search for a fragment's poses among spectators with the learned potential PET-MAD (96 atoms): 236 s on 16 vCPUs (AMD EPYC).", "rev-vdW-DF2 search for a saddle and its ends in our DFT code, with the learned potential PET-MAD choosing the steps (96 atoms): 1,297 s on 16 vCPUs (AMD EPYC).", "r²SCAN+rVV10 single point on a slab in our DFT code, with a search for lower electronic states, 2 runs (90 to 96 atoms): 221 to 380 s each on 16 vCPUs (Intel Xeon).", "optB88-vdW single point on a slab in our DFT code, with a search for lower electronic states, 2 runs (90 to 96 atoms): 55 to 91 s each on 16 vCPUs (AMD EPYC).", "RPBE single point on a slab in our DFT code, with a search for lower electronic states, 2 runs (90 to 96 atoms): 47 to 153 s each on 16 vCPUs (AMD EPYC, Intel Xeon).", "rev-vdW-DF2 force constants of an adsorbate by finite differences in our DFT code (96 atoms): 960 s on 16 vCPUs (Intel Xeon)."]}